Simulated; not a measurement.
{"formula": "Y4IrPd3", "space_group": "P4/mmm", "property": "Bader charges", "method": {"name": "r²SCAN, with Bader's analysis of the density", "program": "our DFT code", "known_error": "In our tests on over 100 crystals, our DFT code's and VASP's mean charges of an element differed by 0.01 e in the median, and by about 0.3 e at most, in perchlorates, where our DFT code's match a calculation with all the electrons."}, "notes": ["Sites are numbered by element in the order of the structure's list, and are given only where an element's atoms differ by 0.05 e or more.", "A Bader charge is not an oxidation state: in a salt it's usually smaller, and in an alloy it also counts how the atoms share the space.", "Our own script averages the atoms' charges, and gives any maximum of the density on a bond between two like atoms of a non-metal or metalloid to those atoms.", "Electrons between the atoms, as in an electride, count as an atom's unless the density has a maximum there.", "The values leave out spin–orbit coupling."], "structure": {"cell": {"a": 3.467, "c": 13.992}, "sites": [["Y", "2g", 0, 0, 0.1192], ["Y", "2g", 0, 0, 0.3733], ["Ir", "1c", 0.5, 0.5, 0], ["Pd", "1d", 0.5, 0.5, 0.5], ["Pd", "2h", 0.5, 0.5, 0.2488]], "relaxed_in": "r²SCAN", "starting_structure": "a calculated one from the Alexandria database"}, "values": {"mean_charges_e": {"Y": 1.66, "Ir": -1.93, "Pd": -1.58}, "charges_of_unlike_sites_e": {"Pd1": -1.61, "Pd2": -1.56}, "mean_basin_volumes_Å3": {"Y": 15.0, "Ir": 27.8, "Pd": 26.7}}, "ground_state": {"method": "r²SCAN", "program": "our DFT code", "energy_above_hull_meV_per_atom": 29, "magnetic_order": "none"}, "run_times": {"this_property": ["Our DFT code, r²SCAN single point with Bader charges (8 atoms, 512 k-points): 21 s on 4 vCPUs (AMD EPYC)."]}}